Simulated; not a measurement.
{"property": "migration barrier of a dopant or an impurity", "host": "Ge", "host_structure": "diamond-cubic", "guest": "Au", "defect": "interstitial Au", "charge": 1, "unpaired_electrons": 0, "choice_of_charge": "A rough first look in r²SCAN tried the charges +1, 0 and −1, and set aside 0, for which it had no lowest form that held its carriers. This one was taken as the lowest of the rest over part of the gap. It needn't be the stable one at a given Fermi level.", "definition": "The highest point of the lowest path that was found on which the guest can travel without end in at least one direction, counted from the defect's lowest form (a form is a relaxed local minimum), at a fixed charge and spin. As for diffusion in equilibrium, the path needn't pass through that form, though a guest that starts there has to get out of it first. The guest may take a host atom's site while that atom stays beside it (within 3.3 Å for the lowest form, unless the path has a lower one, and about 4.7 Å on the way, or 0.3 Å more in the larger cell). It leaves out the energy to form the defect, and any trapping at others.", "method": "Plane-wave PAW DFT in our DFT code, on the host's r²SCAN lattice, with the supercell fixed and all atoms free. Forms were relaxed from many starts and joined by climbing-image elastic bands, in r²SCAN at 420 eV, in 64 sites with 2×2×2 k-points. The search then went on from its low forms and hops in 216 sites with one mean-value k-point. In all it took 42 relaxations and 14 bands in r²SCAN. r²SCAN's barrier is from single points on the deciding structures, at 520 eV with 2×2×2 k-points. HSE06's adds to each of those the change from r²SCAN to HSE06 in the 64-site cell, where both relaxed the forms and the bands. HSE06 had no search of its own. The barrier has no spin polarisation. Single points at 420 eV, with the searches' k-points, then tested the lowest form and the highest saddle against r²SCAN's triplet and, if that lay under 2.5 eV above, against a start with opposite spins. Warnings about magnetism can come from those. A charged cell has a uniform background, and no correction, which would nearly cancel in a barrier. There is no zero-point, thermal, spin–orbit or added dispersion term.", "known_errors": "Against measured barriers of interstitials, r²SCAN missed 13 in covalent semiconductors, mostly silicon, by 0.11 eV on average (at worst 0.75 too low); 5 of H, Li and He in TiO₂, SnO₂ and In₂O₃ by 0.42 eV on average (at worst 1.15 too low); and 10 loosely measured ones, most in nitrides, by 0.43 eV on average (at worst 1.15 too low). HSE06 did about as well. None was of a halogen or in HfO₂, ZrO₂ or Al₂O₃, and a measured barrier can include trapping or be along a harder direction. The search can miss a lower form or path. A second one, with other random starts and twice the effort, moved 3 of 97 barriers by over 0.1 eV. VASP, on the same structures, came within 0.02 eV of 18 r²SCAN barriers of closed-shell defects in hosts with a gap, on average, and 0.11 at worst.", "migration_barrier_eV": {"r2SCAN": 0.25, "HSE06": 0.15}, "r2SCAN_barrier_is_for_travel": "in all three dimensions", "directions": {"about": "These are r²SCAN's as relaxed, and those by extent count from form A. Directions and planes are in the conventional cell, and stand for their equivalents, which together may span more dimensions than one path does. All but the lowest had a lighter search, and so are upper bounds.", "r2SCAN_barriers_by_extent_of_travel_eV": {"in all three dimensions": 0.27}}, "path": {"about": "Structures and energies here are r²SCAN's as relaxed, before the final single points, and energies count from form A. A letter stands for all of a form's copies by symmetry, and a hop may be taken either way. Up to five of the lowest forms are listed, with those on the path. Other atoms than those named may lie well off their sites.", "forms": {"A": {"r2SCAN_energy_eV": 0.0, "is": "Au between the sites. Nearest to the guest are 6 Ge at 2.54 to 2.55 Å."}}, "hops": [{"hop": 1, "between": ["A", "A"], "largest_moves": "Au by 2.0 Å", "r2SCAN_energies_along_it_eV": [0.0, 0.14, 0.27, 0.21, 0.06, 0.0], "is_the_highest": true}], "a_sequence_of_hops_that_repeats": [1], "at_the_highest_saddle": "Nearest to the guest are 10 Ge at 2.56 to 3.03 Å."}, "r2SCAN_as_relaxed_by_sites_in_the_supercell_eV": {"64": 0.27, "216": 0.27, "64, for the larger cell's form and saddle": 0.27}, "structures": {"about": "The cells are the host's r²SCAN ones. The atoms are those within 4.5 Å of the guest, in Å from it, as r²SCAN relaxed them. The saddle needn't lie beside the lowest form.", "space_group": "Fd-3m (227)", "conventional_cell_ang": [[5.675, 0.0, 0.0], [0.0, 5.675, 0.0], [0.0, 0.0, 5.675]], "supercell_ang": [[0.0, -17.025, 0.0], [-17.025, 0.0, 0.0], [0.0, 0.0, -17.025]], "lowest_form": ["Au 0.00 0.00 0.00", "Ge -0.76 -0.78 2.30", "Ge -2.30 0.78 0.76", "Ge 2.30 -0.78 -0.76", "Ge 0.76 0.78 -2.30", "Ge 0.78 -2.30 0.78", "Ge -0.78 2.30 -0.78", "Ge 2.10 2.10 2.10", "Ge -2.10 -2.10 -2.10", "Ge 0.71 0.71 3.58", "Ge 3.59 0.71 0.71", "Ge 0.70 3.59 0.70", "Ge -0.70 -3.59 -0.71", "Ge -3.59 -0.70 -0.71", "Ge -0.71 -0.71 -3.59"], "highest_saddle": ["Au 0.00 0.00 0.00", "Ge 1.39 -1.53 1.52", "Ge 1.38 1.54 -1.54", "Ge -1.61 -1.46 -1.49", "Ge -1.61 1.49 1.46", "Ge 2.78 0.01 -0.01", "Ge -0.12 -0.01 2.89", "Ge -0.12 -2.89 0.01", "Ge -0.13 2.91 -0.03", "Ge -0.13 0.03 -2.91", "Ge -3.03 0.01 -0.01"]}, "warnings_in_any_run_including_those_set_aside": {"cutoff_below_recommended": "The cutoff of 420 eV is below the recommended 500 eV.", "lost_moment": "An atom or the cell lost its initial magnetic moment.", "barrier_in_doubt": "The path is highest at an end point, so it has no barrier, to the accuracy of force_tolerance."}, "run_times": ["a first look at one charge, with several r²SCAN relaxations side by side, in our DFT code (65 atoms): 718 s on 16 vCPUs (AMD EPYC).", "a stretch of the search, which is many r²SCAN relaxations and elastic bands, in our DFT code, 2 runs (65 atoms): 114 to 6,029 s each on 16 vCPUs (AMD EPYC).", "r²SCAN single point, in our DFT code, 2 runs (65 atoms): 60 to 79 s each on 16 vCPUs (AMD EPYC).", "a stretch of the search, which is many r²SCAN relaxations and elastic bands, in our DFT code (217 atoms): 2,391 s on 32 vCPUs (AMD EPYC).", "r²SCAN single point, at the higher cutoff and on the finer mesh, in our DFT code, 2 runs (217 atoms): 541 to 605 s each on 16 vCPUs (AMD EPYC).", "relaxations in r²SCAN and then in HSE06, in our DFT code (65 atoms): 348 s on 16 vCPUs (AMD EPYC).", "elastic bands in r²SCAN and then in HSE06, with their ends' relaxations, in our DFT code (65 atoms): 1,633 s on 16 vCPUs (AMD EPYC).", "HSE06 single point, in our DFT code (65 atoms): 329 s on 16 vCPUs (AMD EPYC).", "r²SCAN single points that test a closed shell against spin-polarised states, in our DFT code (217 atoms): 674 s on 32 vCPUs (AMD EPYC).", "r²SCAN and HSE06 single points that test a closed shell against spin-polarised states, in our DFT code, 2 runs (65 atoms): 1,623 to 1,871 s each on 16 vCPUs (AMD EPYC)."]}